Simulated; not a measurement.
{"formula": "Ag7ZnGa2Sn2", "space_group": "Cmmm", "property": "orbital make-up of the electronic states", "method": {"name": "r²SCAN, with Löwdin's projections of the states", "program": "our DFT code", "known_error": "In our tests on 61 crystals, our DFT code and VASP agreed within 0.05 eV on a centre and 1 point on a share nine times in ten, but another choice of orbitals often changes a share by 10 to 60% of itself, and typically moves a centre by 0.1 eV, or by 0.3 for an early metal's d and 0.7 for a metal's p."}, "notes": ["Our DFT code projects the states on free atoms' orbitals, made orthogonal by Löwdin's method, and our own script averages over energy, so counts and shares are approximate.", "A shell's centre is the mean energy of the middle 80% of its filled states, over all its element's atoms, and its marks are the means around their 10% and 90% points. Its count includes its share of the bonds, so a formally empty shell has one too.", "In our tests against measurement (in arXiv:1505.05245 and arXiv:2007.11150), r²SCAN put the d states of Zn and Cd 1.6 to 3.2 eV too high.", "Energies are from the Fermi level, and states are counted down to −12 eV, or −17 for Zn 3d, Ga 4s, Ga 4p, Sn 5s and Sn 5p. A shell may have gaps between its marks, so its centre is a mean and needn't be a level. Weight in a distant band can pull a mark far out, and the centre too.", "Densities of states are of both spins, and are converged to about 5%, except beside narrow peaks and in dips. Those at the Fermi level are averaged over about 0.1 eV, so beside a steep edge they take in its tail.", "The rest of the states lies in shells that aren't named, such as most elements' outer s, or in no orbital, as between the atoms. Most metals' empty p shells aren't projected on, so their neighbours' counts and shares take in part of that weight.", "These states are calculated without spin–orbit coupling, which would split Sn 5p.", "The remaining notes are on the crystal's structure and ground state.", "r²SCAN puts grey tin, the reference for Sn, about 0.1 eV per atom too far below white tin, the metal (against the real difference in Mehl et al., arXiv:2010.07168). So a metal's formation energy can be about 0.1 eV too high for each Sn atom, as our fit to measured intermetallics also finds, with a wide scatter. That changes its energy above the hull only where elemental Sn is a competing phase."], "structure": {"cell": {"a": 5.846, "b": 5.872, "c": 13.072}, "sites": [["Ag", "2a", 0, 0, 0], ["Ag", "4h", 0.2396, 0, 0.5], ["Ag", "8m", 0.25, 0.25, 0.1504], ["Zn", "2b", 0.5, 0, 0], ["Ga", "4k", 0, 0, 0.3147], ["Sn", "4l", 0, 0.5, 0.3161]], "relaxed_in": "r²SCAN", "starting_structure": "a calculated one from the Alexandria database"}, "values": {"filled_shells": {"Ag 4d": {"electrons_per_atom": 9.8, "centre_eV": -5.01, "lower_mark_eV": -6.1, "upper_mark_eV": -3.8}, "Zn 3d": {"electrons_per_atom": 10.0, "centre_eV": -7.62, "lower_mark_eV": -7.7, "upper_mark_eV": -7.0}, "Ga 4s": {"electrons_per_atom": 1.4, "centre_eV": -5.97, "lower_mark_eV": -9.8, "upper_mark_eV": -1.3}, "Ga 4p": {"electrons_per_atom": 2.3, "centre_eV": -3.57, "lower_mark_eV": -8.5, "upper_mark_eV": -0.6}, "Sn 5s": {"electrons_per_atom": 1.5, "centre_eV": -7.23, "lower_mark_eV": -10.1, "upper_mark_eV": -1.9}, "Sn 5p": {"electrons_per_atom": 2.8, "centre_eV": -3.44, "lower_mark_eV": -7.4, "upper_mark_eV": -0.5}}, "states_at_the_fermi_level_per_eV_per_atom": 0.33, "mean_states_per_eV_per_atom_in_ranges_from_the_fermi_level": {"−1.5 to 0 eV": 0.34, "−0.3 to 0 eV": 0.35, "0 to 0.3 eV": 0.28, "0 to 1.5 eV": 0.27}, "shares_at_the_fermi_level_percent": {"Sn 5p": 24, "Ga 4p": 19, "Ag 4d": 9, "Ga 4s": 7, "Sn 5s": 4, "the rest": 37}, "states_at_the_fermi_level_per_eV_per_atom_of_its_element": {"Ag 4d": 0.051, "Zn 3d": 0.006, "Ga 4s": 0.13, "Ga 4p": 0.38, "Sn 5s": 0.085, "Sn 5p": 0.47}}, "ground_state": {"method": "r²SCAN", "program": "our DFT code", "energy_above_hull_meV_per_atom": 101, "magnetic_order": "none"}, "notes_on_the_results": {"notes": ["Within 1.5 eV of the Fermi level the density of states, per eV and atom and averaged over about 0.1 eV, is highest (0.38) at −1.15 eV. Within 1.5 eV of the Fermi level it is lowest (0.23) at +0.65 eV.", "The remaining notes are on the crystal's structure and ground state.", "The crystal's relaxation began in space group C2/m with 12 atoms in the primitive cell, and ended within 0.03 Å of the higher symmetry of space group Cmmm."]}, "run_times": {"this_property": ["Our DFT code, r²SCAN single point with density of states (12 atoms, 243 k-points, 1,280-point k-mesh for the density of states): 1.7 min on 16 vCPUs (Intel Xeon)."]}}